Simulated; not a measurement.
{"formula": "CuInZrS3", "space_group": "Cmcm", "property": "large polarons", "method": {"name": "r²SCAN, by Fröhlich's model and Feynman's solution of it, from the band masses, the Born charges and the vibrations at Γ", "program": "dft", "known_error": "In our tests on six simple semiconductors and halides, the electrons' coupling lay within 20% of the value that follows from measurements in five (listed by Devreese, arXiv:cond-mat/0004497) and was half of it in CuCl (whose measured phonon we took from memory), and holes, edges of d or f bands and compounds of Pb, Bi or Po weren't tested."}, "notes": ["Spin–orbit coupling is left out. Where an edge is made of the levels of In, other than s levels, it can change that carrier's mass severalfold, and the other values change with the mass.", "Masses are in electron masses, at the polar phonons' energy from each band edge, and α is the Fröhlich coupling. The model leaves out short-range forces, which can trap a carrier whatever its α.", "Here k is in the reciprocal vectors of the cell that is given.", "The remaining notes are on the crystal's structure and ground state.", "r²SCAN puts Cu's and Ag's filled d levels too high, so such a compound's gap is typically 0.6 to 1.1 eV too narrow, and can close."], "caution": "Some of these results are doubtful; see the notes after them.", "values": {"electron_frohlich_coupling": null, "electron_polaron_binding_meV": null, "electron_polaron_mass_m_e": null, "hole_frohlich_coupling": null, "hole_polaron_binding_meV": null, "hole_polaron_mass_m_e": null, "mean_longitudinal_polar_phonon_meV": null}, "structure": {"cell": {"a": 3.707, "b": 13.98, "c": 9.779}, "sites": [["Cu", "4c", 0, 0.4616, 0.25], ["In", "4c", 0, 0.74, 0.25], ["Zr", "4a", 0, 0, 0], ["S", "4c", 0, 0.0631, 0.25], ["S", "8f", 0, 0.3756, 0.0522]], "relaxed_in": "r²SCAN", "starting_structure": "a calculated one from the Alexandria database"}, "ground_state": {"method": "r²SCAN", "program": "dft", "energy_above_hull_meV_per_atom": 25, "magnetic_order": "none"}, "notes_on_the_results": {"notes": ["A polar vibration is so soft that the coupling depends on small errors in the forces. The lowest polar one lies at 17 cm⁻¹, and its kinetic energy is 68% In, 13% Zr and 12% S. Adding (2.5 meV)² to the square of each vibration's energy changes the coupling by more than our limit of 8%.", "ε∞ is 11.18 and ε₀ is too large to be sure of, and 1/ε∞ − 1/ε₀, as a mean over directions, is 0.0751. The longitudinal polar modes that screen most lie between 8 and 40 meV. One mean stands for them only roughly. Of all this, only ε∞ counts as a value.", "Electrons, at Γ: the conductivity mass is 0.61, and α uses ⟨√m⟩² = 0.73. Summed over the polar modes, α is 1.75, and with a mean phonon of 21 meV the length √(ħ/2mω) is 15.7 Å. The polaron is bound by 37.9 meV, and its mass is 0.91. With the band's anisotropy, the coupling is taken to add to the polaron's mass as α = 2.11 would in a round band. By direction and band, the masses run from about 0.33 to 2.6 or more, so one mass stands for them only roughly. None of these numbers for the electrons counts as a value, since they rest on that soft vibration.", "Holes, at Γ: the conductivity mass is 0.33, and α uses ⟨√m⟩² = 0.36. Summed over the polar modes, α is 1.20, and with a mean phonon of 22 meV the length √(ħ/2mω) is 22.1 Å. The polaron is bound by 26.7 meV, and its mass is 0.42. With the band's anisotropy, the coupling is taken to add to the polaron's mass as α = 1.35 would in a round band. By direction and band, the masses run from about 0.19 to 0.67 or more, so one mass stands for them only roughly. None of these numbers for the holes counts as a value, since they rest on that soft vibration, and since in r²SCAN another valley at a point near k = (0.06, 1, 0), or a flat stretch of the band, lies within 0.05 eV of their edge, and the model leaves that out.", "The lowest vibration at Γ, at 17 cm⁻¹, is too near zero to tell whether the crystal would distort.", "With so narrow a calculated gap, ε∞ and a light band's mass can be far off, and the polarons' values with them."]}, "run_times": {"this_property": ["r²SCAN DFPT Γ-point phonons, permittivity and Born charges with their ground state (12 atoms, 160 k-points, further k-points of its own for the field's response): 2.1 min on 16 vCPUs (AMD EPYC).", "r²SCAN DFPT Γ-point phonons with their ground state (12 atoms, 648 k-points): 6.1 min on 16 vCPUs (Intel Xeon).", "r²SCAN single point with band energies (12 atoms, 120 k-points, bands at 56 k-points): 9 s on 16 vCPUs (AMD EPYC).", "r²SCAN single point with band energies, 3 runs (12 atoms, 120 k-points): from 12 s (bands at 4 k-points) to 21 s (bands at 22 k-points) on 4 vCPUs (Intel Xeon), summing to 54 s.", "Together these used 2.3 vCPU-hours."]}}